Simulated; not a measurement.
{"formula": "Co3Ni2Ir4", "space_group": "C2/m", "property": "magnetic ground state among collinear orders", "method": {"name": "r²SCAN", "program": "dft", "known_error": "On metals of V to Ni other than oxides and halides in our tests, it told rightly whether a magnet has a net moment or is an antiferromagnet in 82 of 96, made strong magnets' net moments 14% too large on average, and gave moments to 13 of 22 that have no magnetic order. Its competing phases and elements may have used any of our builds. Put on one zero, their energies agreed within 0.13 meV per atom in nine of ten, but about one magnetic run in fifty ended in another state."}, "notes": ["The moments are spins alone, and a site's is that within a sphere whose radius is about 0.4 of its atom's shortest bond.", "A label such as Co1 counts that element's sites, in the structure's order.", "The values with spin–orbit coupling rest on a further run, with no atom moved and the spins started along c. All the others leave it out.", "Moments that are too large can reverse the polarisation's sign, as they do in iron.", "r²SCAN puts the magnetic metals Cr, Fe and Co too low in energy beside many of their compounds, so one that has been made can seem unstable, most of all where that element is among its competing phases.", "In our tests r²SCAN made most magnetic metals' net moments too large, a few by over half. A weak moment can be several times too large, and even a large one may not be real."], "caution": "Some of these results are doubtful; see the notes after them.", "values": {"magnetic_order": "ferromagnetic", "kind_of_order_is_decided_in_this_method": true, "net_moment_μB_per_formula_unit": 9.23, "magnetisation_T": 0.95, "site_moments_μB": {"Co1": 1.97, "Co2": 2.04, "Ni": 0.93, "Ir1": 0.4, "Ir2": 0.49}, "spin_polarisation_at_fermi_level_percent": -22, "with_spin_orbit": {"sizes_of_spin_moments_μB": {"Co": 2.0, "Ni": 0.91, "Ir": 0.42}, "net_spin_moment_μB_per_formula_unit": 9.04}, "without_it_on_the_same_k_points": {"sizes_of_spin_moments_μB": {"Co": 2.01, "Ni": 0.92, "Ir": 0.45}, "net_spin_moment_μB_per_formula_unit": 9.19}, "list_of_orders": [{"order": "parallel spins", "energy_meV_per_magnetic_atom": 0}, {"order": "spins opposed in none of the Co2–Ni pairs at 2.52 Å, all of the Ni–Ni pairs at 2.56 Å, none of the Co1–Ni pairs at 2.65 Å and none of the Co2–Co2 pairs at 3.68 Å (0.7 μB on Ni)", "energy_meV_per_magnetic_atom": 38}, {"order": "spins opposed in half of the Co2–Ni pairs at 2.52 Å, half of the Ni–Ni pairs at 2.56 Å, none of the Co1–Ni pairs at 2.65 Å and none of the Co2–Co2 pairs at 3.68 Å (0.2 to 0.9 μB on Ni)", "energy_meV_per_magnetic_atom": 41}, {"order": "spins opposed in all of the Co2–Ni pairs at 2.52 Å, all of the Ni–Ni pairs at 2.56 Å, none of the Co1–Ni pairs at 2.65 Å and all of the Co2–Co2 pairs at 3.68 Å (0.2 μB on Ni)", "energy_meV_per_magnetic_atom": 69}]}, "structure": {"cell": {"a": 13.537, "b": 2.653, "c": 6.97, "beta": 115.47}, "sites": [["Co", "2a", 0, 0, 0], ["Co", "4i", 0.1482, 0, 0.671], ["Ni", "4i", 0.3323, 0, 0.0065], ["Ir", "4i", 0.1875, 0, 0.3247], ["Ir", "4i", 0.4825, 0, 0.6698]], "relaxed_in": "r²SCAN", "starting_structure": "a calculated one from the Alexandria database"}, "ground_state": {"method": "r²SCAN", "program": "dft", "energy_above_hull_meV_per_atom": 66}, "notes_on_the_results": {"notes": ["By their coarse meshes of k-points, the list's energies can be several meV off.", "The polarisation is averaged over about 0.1 eV, and is negative since it favours the minority spin.", "This is the lowest state found from 24 collinear starts. The list's distances and energies, per Co or Ni atom, are from rougher runs with fewer k-points, on the structure relaxed from parallel spins. With the two compared states relaxed and with the full k-points, the best other state lies 35 meV per Co or Ni atom higher. The list leaves out further states, from +51 up."]}}